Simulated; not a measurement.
{"film": "amorphous In–Ga–Zn oxide (In:Ga:Zn = 1:4:1)", "defect": "one added H", "method": "Plane-wave PAW DFT in VASP 6.6.1, with the potentials In_d, Ga_d_GW, Zn, O and H, at 450 eV, in a periodic amorphous cell of about 72 metal atoms, made self-consistent at the one k-point (¼, ¼, ¼). Each run begins with a rough one in PBEsol, which in a charged cell gives a BRMIX warning, as it starts from neutral atoms. Every run is a single point at a structure that r²SCAN relaxed in our DFT code, in a cell that a learned potential had quenched. A defect's structure is a minimum from a search about one site. It needn't be the lowest there, nor its charge the stable one. The cell has one defect for about 100 O, and a uniform background cancels any charge. Its O are matched to the perfect film's by the least movement, which also names any vacant site, and a distance from the defect is from the nearest of that site and its H. r²SCAN and LAK are meta-GGAs, and HSE06 is a screened hybrid. A quadrupole coupling, as NMR sees it, is C_Q = eQV_zz/h, where V_zz is the largest principal value in size of the electric field gradient at the nucleus, with the atoms at rest and no spin. η is that tensor's asymmetry, from 0 to 1, and near 1 the sign of C_Q means little. Q is 2.85783 for ²H, −25.58 for ¹⁷O, 772 for ¹¹⁵In, 107 for ⁷¹Ga and 122 for ⁶⁷Zn, in mb (Pyykkö, Mol. Phys. 116, 1328, 2018), the last good to 8%. The cores are frozen, so their polarisation is left out. The atoms described are any H, any hydroxyl's O, the nearest metal to any H on metal and, where electrons are trapped, the nearby metal or pair of metals whose spheres gain most s electrons in r²SCAN. Beside an H, those must also match the metals that hold the electrons in our DFT code. If that leaves no O or no metal, the most changed one is added, which is that within 4 Å whose 1s level the defect moves most, up or down. In, Ga and Zn count as bonded to O within 2.65, 2.35 and 2.5 Å, and to H within 2.45, 2.2 and 2.25, and H to O within 1.3.", "film's_making": "The film is modelled by 8 cubic, periodic and stoichiometric cells of 174 atoms, with no surface and no hydrogen of their own. A learned potential cooled each from a melt, at 10 K/ps from 1,900 to 700 K, at no pressure. r²SCAN relaxed the cells to zero pressure, though a cube keeps a shear stress of about 1 GPa, and aged them: it put a vacancy (neutral, and +2) or a proton at each O, or a hydride beside each metal atom, relaxed, undid that and relaxed again, and kept any form that was over 0.04 eV lower with no O–O or metal–metal bond. A wider search can still find lower ones. A sputtered or ALD film isn't made so, and its structure may differ.", "known_errors": "Against PySCF's r²SCAN with all electrons in 11 small molecules, the gradients at In, Ga and Zn were on average 10 to 12% too small with the usual potentials, and 2 to 4% with semicore ones, which free the next s and p shells. With either they were about 4% too small at O, and 3% too large at H. In four cells of amorphous InGaZnO₄, semicore potentials raised In's by 10%, Ga's by 9% and Zn's by 4%. No value here is corrected for that. In five defects' cells with the usual potentials, a cutoff of 600 eV or four k-points moved an element's in r²SCAN by under 1% on average. No larger cell was tried, and no second code has repeated a film.", "lab_check": "Against seven measured couplings of Zn, Ga and O in crystalline oxides and hydroxides, r²SCAN's median miss was 20%, which misses our bar of 15%, LAK's 20% and HSE06's 18%. r²SCAN's were 20 to 26% too small at three Ga, 43% at the one Zn, and up to 17% too large at three O. With semicore potentials, which we tried afterwards, its median miss was 18%. We found none at In or H, or in a film.", "series": "Quadrupole couplings: added H atoms in amorphous In–Ga–Zn oxide (In:Ga:Zn = 1:4:1)", "cell": {"name": "cell 2, site 112", "atoms_with_no_defect": "In12 Ga48 Zn12 O102", "side_Å": 12.82, "film's_density_g/cm³": 5.53}, "charge": "−1", "hydrogen_is": "a hydroxyl", "atoms_within_4_Å_of_the_defect_or_described_below,_by_their_numbers_in_this_cell,_xyz_in_Å": "H 174: 0.00 0.00 0.00; O 165: 0.11 0.95 -0.07; O 116: -0.48 -2.04 -0.48; O 99: 2.24 -0.68 -0.20; O 146: -1.55 0.22 1.81; Ga 38: 1.79 1.44 -0.80; Ga 22: -1.59 1.74 0.64; Ga 54: 1.17 -2.13 0.40; In 7: -1.41 -0.98 -2.14; O 86: -2.53 0.55 -0.95; O 102: 0.86 -1.78 2.16; In 6: 0.20 0.20 2.93; O 125: 1.74 1.32 2.20; O 104: 1.60 1.19 -2.59; O 112: -1.49 2.95 -0.81; Ga 18: 0.80 -0.31 -3.35; Ga 47: -2.92 -0.99 1.78; O 121: 1.31 3.34 -0.41; In 11: 3.38 0.23 1.44; O 152: -0.72 3.06 1.95; Zn 62: 1.30 3.11 1.62; O 157: 1.59 -2.00 -2.86; Ga 39: -1.45 -3.58 0.00; O 83: 3.53 1.58 -0.23; Ga 53: -2.56 2.02 -2.11; O 156: -2.62 -2.70 1.21", "about_this_form": ["Its H is bonded as at charge +1, and metals nearby trap the two further electrons. Except in Ga-rich films with no In, such forms nearly always lie over their site's form at +1 in HSE06, even with the Fermi level at the conduction edge.", "The film doesn't go back once this defect is undone, so its changes include a lasting rearrangement."], "nuclei": [{"nucleus": "²H of atom 174", "is": "a hydroxyl's H", "neighbours_(and_how_many_O_each_metal_has)": "nearest O at 0.963 and 2.15 Å; its O has Ga at 1.90 Å (5 O), Ga at 2.00 Å (6 O)", "C_Q_MHz": {"r²SCAN": 0.296, "LAK": 0.296, "HSE06": 0.298}, "η": {"r²SCAN": 0.06, "LAK": 0.06, "HSE06": 0.06}}, {"nucleus": "¹⁷O of atom 165", "is": "a hydroxyl's O", "neighbours_(and_how_many_O_each_metal_has)": "Ga at 1.90 Å (5 O), Ga at 2.00 Å (6 O); H at 0.963 Å", "from_the_defect_Å": 0.96, "in_the_perfect_film": "Ga at 1.87 Å (4 O), Ga at 2.04 Å (6 O), In at 2.08 Å (5 O)", "moved_from_there_Å": 3.24, "in_the_perfect_film_in_r²SCAN": {"C_Q_MHz": 5.59, "η": 0.58}, "C_Q_MHz": {"r²SCAN": 7.61, "LAK": 7.5, "HSE06": 7.7}, "η": {"r²SCAN": 0.81, "LAK": 0.91, "HSE06": 0.79}}, {"nucleus": "¹¹⁵In of atom 7", "is": "a metal with a share of the trapped electrons", "neighbours": "O at 2.18, 2.19, 2.23 and 2.34 Å; nearest metal Ga at 2.60 Å", "from_the_defect_Å": 2.74, "in_the_perfect_film": "O at 2.08, 2.08, 2.11, 2.14 and 2.20 Å; nearest metal Ga at 2.96 Å", "moved_from_there_Å": 0.42, "s_electrons_gained_in_r²SCAN": 0.14, "in_the_perfect_film_in_r²SCAN": {"C_Q_MHz": 91, "η": 0.88}, "C_Q_MHz": {"r²SCAN": -301, "LAK": -315, "HSE06": -322}, "η": {"r²SCAN": 0.5, "LAK": 0.46, "HSE06": 0.48}}, {"nucleus": "⁷¹Ga of atom 18", "is": "a metal with a share of the trapped electrons", "neighbours": "O at 1.87, 1.89 and 1.93 Å; nearest metal In at 2.60 Å", "from_the_defect_Å": 3.46, "in_the_perfect_film": "O at 1.84, 1.87, 1.87 and 1.89 Å; nearest metal Ga at 3.01 Å", "moved_from_there_Å": 0.19, "s_electrons_gained_in_r²SCAN": 0.1, "in_the_perfect_film_in_r²SCAN": {"C_Q_MHz": -15.3, "η": 0.4}, "C_Q_MHz": {"r²SCAN": 20.5, "LAK": 21.0, "HSE06": 21.0}, "η": {"r²SCAN": 0.51, "LAK": 0.59, "HSE06": 0.51}}], "other_atoms_within_4_Å": {"columns": "the atom (and its neighbours), its distance from the defect in Å, C_Q in MHz in the perfect film in r²SCAN, the same here in r²SCAN, LAK and HSE06, and η here in r²SCAN", "rows": ["O 116 (InGa2) 2.15 6.69 6.14 5.80 6.33 0.45", "O 99 (In2Ga2) 2.35 1.68 1.79 1.65 1.91 0.31", "O 146 (InGa2) 2.40 5.86 5.92 5.59 6.09 0.38", "Ga 38 (5 O) 2.44 18.6 22.6 22.8 23.3 0.76", "Ga 22 (6 O, was 4 O) 2.44 17.4 20.2 20.4 20.7 0.67", "Ga 54 (4 O) 2.46 13.4 14.6 14.7 15.2 0.98", "O 86 (InGa3, was InGa2) 2.75 3.48 3.08 2.96 3.12 0.33", "O 102 (InGa2) 2.93 4.54 4.85 4.55 5.01 0.76", "In 6 (5 O) 2.95 -202 162 161 171 0.21", "O 125 (In2Zn, was In2GaZn) 3.10 -3.52 4.88 4.55 5.06 0.30", "O 104 (Ga2Zn) 3.27 5.59 5.06 4.73 5.29 0.58", "O 112 (Ga3) 3.41 -4.72 4.43 4.15 4.58 0.72", "Ga 47 (4 O) 3.56 22.6 22.3 22.4 23.1 0.47", "O 121 (Ga2Zn2) 3.61 3.09 2.75 2.68 2.80 0.62", "In 11 (6 O) 3.68 154 -82 -80 -87 0.38", "O 152 (Ga2Zn2) 3.70 -2.64 -2.36 -2.30 -2.47 0.16", "Zn 62 (4 O, was 5 O) 3.74 -15.4 16.2 16.4 16.3 0.30", "O 157 (In2Ga) 3.84 5.26 4.37 4.09 4.56 0.65", "Ga 39 (5 O) 3.86 11.0 9.7 9.8 10.2 0.54", "O 83 (In2Ga) 3.88 -4.19 -5.24 -4.95 -5.47 0.90", "Ga 53 (5 O, was 6 O) 3.89 -21.4 -23.2 -23.4 -24.3 0.81", "O 156 (Ga2Zn) 3.95 -5.80 -5.67 -5.38 -5.87 0.91"]}, "run_times": ["r²SCAN ground state, with core levels and field gradients, in VASP, 2 runs (174 to 175 atoms): 726 to 871 s each on 16 vCPUs (AMD EPYC).", "LAK ground state, with core levels and field gradients, in VASP (175 atoms): 1,091 s on 16 vCPUs (AMD EPYC).", "HSE06 ground state, with core levels and field gradients, in VASP (175 atoms): 3,461 s on 16 vCPUs (Intel Xeon)."]}